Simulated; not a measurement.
{"formula": "CrFe14Ge", "space_group": "Cmmm", "property": "orbital make-up of the electronic states", "method": {"name": "r²SCAN, with Löwdin's projections of the states", "program": "our DFT code", "known_error": "In our tests on 61 crystals, our DFT code and VASP agreed within 0.05 eV on a centre and 1 point on a share nine times in ten, but another choice of orbitals often changes a share by 10 to 60% of itself, and typically moves a centre by 0.1 eV, or by 0.3 for an early metal's d and 0.7 for a metal's p."}, "notes": ["Our DFT code projects the states on free atoms' orbitals, made orthogonal by Löwdin's method, and our own script averages over energy, so counts and shares are approximate.", "A shell's centre is the mean energy of the middle 80% of its filled states, over all its element's atoms, and its marks are the means around their 10% and 90% points. Its count includes its share of the bonds, so a formally empty shell has one too.", "Energies are from the Fermi level, and states are counted down to −12 eV, or −17 for Cr 3d, Ge 4s and Ge 4p. A shell may have gaps between its marks, so its centre is a mean and needn't be a level. Weight in a distant band can pull a mark far out, and the centre too.", "Densities of states are of both spins, and are converged to about 5%, except beside narrow peaks and in dips. Those at the Fermi level are averaged over about 0.1 eV, so beside a steep edge they take in its tail.", "The rest of the states lies in shells that aren't named, such as most elements' outer s, or in no orbital, as between the atoms. Most metals' empty p shells aren't projected on, so their neighbours' counts and shares take in part of that weight.", "The remaining notes are on the crystal's structure and ground state.", "r²SCAN puts the magnetic metals Cr, Fe and Co too low in energy beside many of their compounds, so one that has been made can seem unstable, most of all where that element is among its competing phases.", "r²SCAN can give a metal moments that are too large, or that the real one lacks, and can choose the wrong order."], "structure": {"cell": {"a": 5.911, "b": 8.036, "c": 8.037}, "sites": [["Cr", "2a", 0, 0, 0], ["Fe", "2c", 0.5, 0, 0.5], ["Fe", "2d", 0, 0, 0.5], ["Fe", "4e", 0.25, 0.25, 0], ["Fe", "4f", 0.25, 0.25, 0.5], ["Fe", "8n", 0, 0.2524, 0.248], ["Fe", "8o", 0.2479, 0, 0.2553], ["Ge", "2b", 0.5, 0, 0]], "relaxed_in": "r²SCAN", "starting_structure": "a calculated one from the Alexandria database"}, "values": {"filled_shells": {"Cr 3d": {"electrons_per_atom": 5.0, "centre_eV": -3.13, "lower_mark_eV": -4.7, "upper_mark_eV": -1.1}, "Fe 3d": {"electrons_per_atom": 6.8, "centre_eV": -2.54, "lower_mark_eV": -4.6, "upper_mark_eV": -0.8}, "Ge 4s": {"electrons_per_atom": 1.5, "centre_eV": -10.03, "lower_mark_eV": -11.2, "upper_mark_eV": -3.9}, "Ge 4p": {"electrons_per_atom": 3.4, "centre_eV": -4.61, "lower_mark_eV": -6.9, "upper_mark_eV": -1.3}}, "states_at_the_fermi_level_per_eV_per_atom": 0.62, "mean_states_per_eV_per_atom_in_ranges_from_the_fermi_level": {"−1.5 to 0 eV": 1.14, "−0.3 to 0 eV": 0.6, "0 to 0.3 eV": 0.58, "0 to 1.5 eV": 0.66}, "shares_at_the_fermi_level_percent": {"Fe 3d": 71, "Cr 3d": 11, "Ge 4p": 3, "Ge 4s": 1, "the rest": 14}, "states_at_the_fermi_level_per_eV_per_atom_of_its_element": {"Cr 3d": 1.13, "Fe 3d": 0.5, "Ge 4s": 0.062, "Ge 4p": 0.31}}, "ground_state": {"method": "r²SCAN", "program": "our DFT code", "energy_above_hull_meV_per_atom": 41, "magnetic_order": "ferrimagnetic"}, "notes_on_the_results": {"notes": ["Within 1.5 eV of the Fermi level the density of states, per eV and atom and averaged over about 0.1 eV, is highest (1.69) at the lower end of that range. Within 1.5 eV of the Fermi level it is lowest (0.52) at +0.30 eV."]}, "run_times": {"this_property": ["Our DFT code, r²SCAN single point with density of states (16 atoms, 320 k-points, 1,568-point k-mesh for the density of states, spin-polarised): 1.8 min on 16 vCPUs (AMD EPYC)."]}}